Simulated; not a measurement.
{"formula": "Ni13As2", "space_group": "P-1", "property": "magnetic ground state among collinear orders", "method": {"name": "r²SCAN", "program": "dft", "known_error": "On metals of V to Ni other than oxides and halides in our tests, it told rightly whether a magnet has a net moment or is an antiferromagnet in 82 of 96, made strong magnets' net moments 14% too large on average, and gave moments to 13 of 22 that have no magnetic order. Its competing phases and elements may have used any of our builds. Put on one zero, their energies agreed within 0.13 meV per atom in nine of ten, but about one magnetic run in fifty ended in another state."}, "notes": ["The moments are spins alone, and a site's is that within a sphere whose radius is about 0.4 of its atom's shortest bond.", "A label such as Ni1 counts that element's sites, in the structure's order.", "Moments that are too large can reverse the polarisation's sign, as they do in iron.", "In our tests r²SCAN made most magnetic metals' net moments too large, a few by over half. A weak moment can be several times too large, and even a large one may not be real."], "caution": "Some of these results are doubtful; see the notes after them.", "structure": {"cell": {"a": 4.291, "b": 6.146, "c": 6.66, "alpha": 70.57, "beta": 83.71, "gamma": 88.85}, "sites": [["Ni", "1a", 0, 0, 0], ["Ni", "2i", 0.142, 0.2666, 0.1995], ["Ni", "2i", 0.2027, 0.4081, 0.8079], ["Ni", "2i", 0.2719, 0.5302, 0.3952], ["Ni", "2i", 0.3353, 0.667, 0.998], ["Ni", "2i", 0.376, 0.8053, 0.6007], ["Ni", "2i", 0.4652, 0.9342, 0.196], ["As", "2i", 0.0814, 0.1571, 0.6156]], "relaxed_in": "r²SCAN", "starting_structure": "a calculated one from the Alexandria database"}, "values": {"magnetic_order": "ferromagnetic", "kind_of_order_is_decided_in_this_method": true, "net_moment_μB_per_formula_unit": 6.66, "magnetisation_T": 0.47, "site_moments_μB": {"Ni1": 0.34, "Ni2": 0.69, "Ni3": 0.63, "Ni4": 0.42, "Ni5": 0.81, "Ni6": 0.45, "Ni7": 0.47}, "spin_polarisation_at_fermi_level_percent": -65, "list_of_orders": [{"order": "parallel spins", "energy_meV_per_magnetic_atom": 0}, {"order": "no moments", "energy_meV_per_magnetic_atom": 32}]}, "ground_state": {"method": "r²SCAN", "program": "dft", "energy_above_hull_meV_per_atom": 73}, "notes_on_the_results": {"notes": ["By their coarse meshes of k-points, the list's energies can be several meV off.", "The polarisation is averaged over about 0.1 eV, and is negative since it favours the minority spin.", "This is the lowest state found from 13 collinear starts. The list's distances and energies, per magnetic atom, are from rougher runs with fewer k-points, on the structure relaxed from parallel spins. With the two compared states relaxed and with the full k-points, the best other state lies 28 meV per magnetic atom higher. The atoms that count as magnetic here are 92% of the Ni."]}}